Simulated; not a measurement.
{"formula": "Zn4GaAl7", "space_group": "P-3m1", "property": "orbital make-up of the electronic states", "method": {"name": "r²SCAN, with Löwdin's projections of the states", "program": "our DFT code", "known_error": "In our tests on 61 crystals, our DFT code and VASP agreed within 0.05 eV on a centre and 1 point on a share nine times in ten, but another choice of orbitals often changes a share by 10 to 60% of itself, and typically moves a centre by 0.1 eV, or by 0.3 for an early metal's d and 0.7 for a metal's p."}, "notes": ["Our DFT code projects the states on free atoms' orbitals, made orthogonal by Löwdin's method, and our own script averages over energy, so counts and shares are approximate.", "A shell's centre is the mean energy of the middle 80% of its filled states, over all its element's atoms, and its marks are the means around their 10% and 90% points. Its count includes its share of the bonds, so a formally empty shell has one too.", "In our tests against measurement (in arXiv:1505.05245 and arXiv:2007.11150), r²SCAN put the d states of Zn and Cd 1.6 to 3.2 eV too high.", "Energies are from the Fermi level, and states are counted down to −17 eV. A shell may have gaps between its marks, so its centre is a mean and needn't be a level. Weight in a distant band can pull a mark far out, and the centre too.", "Densities of states are of both spins, and are converged to about 5%, except beside narrow peaks and in dips. Those at the Fermi level are averaged over about 0.1 eV, so beside a steep edge they take in its tail."], "caution": "Some of these results are doubtful; see the notes after them.", "values": {"filled_shells": {"Zn 3d": {"electrons_per_atom": 9.9, "centre_eV": -7.95, "lower_mark_eV": -8.4, "upper_mark_eV": -7.5}, "Ga 4s": {"electrons_per_atom": 1.1, "centre_eV": -5.66, "lower_mark_eV": -11.0, "upper_mark_eV": -1.0}, "Ga 4p": {"electrons_per_atom": 2.0, "centre_eV": -4.74, "lower_mark_eV": -9.9, "upper_mark_eV": -0.8}, "Al 3p": {"electrons_per_atom": 2.4, "centre_eV": -4.6, "lower_mark_eV": -9.1, "upper_mark_eV": -1.0}}, "states_at_the_fermi_level_per_eV_per_atom": 0.34, "mean_states_per_eV_per_atom_in_ranges_from_the_fermi_level": {"−1.5 to 0 eV": 0.31, "−0.3 to 0 eV": 0.35, "0 to 0.3 eV": 0.35, "0 to 1.5 eV": 0.35}, "shares_at_the_fermi_level_percent": {"Al 3p": 45, "Ga 4p": 6, "Ga 4s": 3, "Zn 3d": 1, "the rest": 45}, "states_at_the_fermi_level_per_eV_per_atom_of_its_element": {"Zn 3d": 0.014, "Ga 4s": 0.13, "Ga 4p": 0.25, "Al 3p": 0.26}}, "structure": {"cell": {"a": 2.83, "c": 26.949}, "sites": [["Zn", "2d", "1/3", "2/3", 0.1681], ["Zn", "2d", "1/3", "2/3", 0.4175], ["Ga", "1a", 0, 0, 0], ["Al", "1b", 0, 0, 0.5], ["Al", "2c", 0, 0, 0.2506], ["Al", "2d", "1/3", "2/3", 0.6647], ["Al", "2d", "1/3", "2/3", 0.9145]], "relaxed_in": "r²SCAN", "starting_structure": "a calculated one from the Alexandria database"}, "ground_state": {"method": "r²SCAN", "program": "our DFT code", "energy_above_hull_meV_per_atom": 41, "magnetic_order": "none"}, "notes_on_the_results": {"notes": ["Within 1.5 eV of the Fermi level the density of states, per eV and atom and averaged over about 0.1 eV, is highest (0.38) at +1.00 eV. Within 1.5 eV of the Fermi level it is lowest (0.28) at −1.45 eV.", "The rest of the states lies in shells that aren't named, such as most elements' outer s, or in no orbital, as between the atoms. At the Fermi level it is so large that the named shells are a poor description. Most metals' empty p shells aren't projected on, so their neighbours' counts and shares take in part of that weight."]}, "run_times": {"this_property": ["Our DFT code, r²SCAN single point with density of states (12 atoms, 588 k-points, 2,187-point k-mesh for the density of states): 18 s on 16 vCPUs (AMD EPYC)."]}}